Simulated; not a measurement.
{"formula": "TlHoSe2", "space_group": "R-3m", "property": "Bader charges", "method": {"name": "r²SCAN+rVV10, with Bader's analysis of the density", "program": "our DFT code", "known_error": "In our tests on ten compounds of lanthanides with 4f in the core, our DFT code's charge on the lanthanide was 0.03 to 0.08 e higher than VASP's, and no other element's differed by more."}, "notes": ["A Bader charge is not an oxidation state: in a salt it's usually smaller, and in an alloy it also counts how the atoms share the space.", "Our own script averages the atoms' charges, and gives any maximum of the density on a bond between two like atoms of a non-metal or metalloid to those atoms.", "The values leave out spin–orbit coupling.", "The remaining notes are on the crystal's structure and ground state.", "Ho is calculated as trivalent, with its 4f electrons held in the core, so their moment and levels are left out. Its PAW file is pslibrary's, regenerated with an added f projector that was set by agreement with VASP.", "The gap in r²SCAN+rVV10 is typically 20 to 30% too narrow, by our tests.", "With spin–orbit coupling a gap in r²SCAN+rVV10 is usually too narrow, so it needn't be nearer the real one than the gap without.", "The ground state's values with spin–orbit coupling are our DFT code's without it, plus the changes that VASP finds in r²SCAN, since our DFT code can't add it with our PAW files that hold 4f electrons in the core."], "caution": "The crystal's structure or ground state is in some doubt; see the notes after the results.", "structure": {"cell": {"a": 4.108, "c": 23.094}, "sites": [["Tl", "3a", 0, 0, 0], ["Ho", "3b", 0, 0, 0.5], ["Se", "6c", 0, 0, 0.2349]], "relaxed_in": "r²SCAN+rVV10", "starting_structure": "a calculated one from the Materials Project"}, "values": {"mean_charges_e": {"Tl": 0.58, "Ho": 1.88, "Se": -1.23}, "mean_basin_volumes_Å3": {"Tl": 30.2, "Ho": 16.0, "Se": 33.1}}, "ground_state": {"method": "r²SCAN+rVV10", "program": "our DFT code", "energy_above_hull_meV_per_atom": 0, "magnetic_order_without_4f_moments": "none"}, "notes_on_the_results": {"notes": ["The remaining notes are on the crystal's structure and ground state.", "The ground state's band edges weren't searched for again with spin–orbit coupling, so its gap with that may be too wide."]}, "run_times": {"this_property": ["Our DFT code, r²SCAN+rVV10 single point with Bader charges (4 atoms, 392 k-points): 15 s on 4 vCPUs (AMD EPYC)."]}}